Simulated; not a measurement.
{"subject": "A step of wet etching: the B–O bond of B(OH)₂–OPO(OH)₂, attacked in water by OH⁻, with 3 further water molecules", "context": "The cluster is a free molecule that stands for one site of borophosphosilicate glass, with no lattice to hold it. The etchant is met in TMAH, KOH and ammonia baths. Clusters and etchants are crossed systematically, so this needn't be a workable etch, and one step's rate isn't a film's etch rate.", "cluster_smiles": "O=P(O)(O)[O:2][B:1](O)O", "etchant_smiles": "[OH-:3]", "numbered_atoms": "1 is the centre, 2 leaves it, and 3 or an atom like it attacks. Protons on N, O, S and halogens are free to move, so the names are of the starting forms.", "total_charge": -1, "method": {"search": "A learned potential (OrbMol-v2), with a correction for the solvent that we fitted to DFT, searched at random for the complexes, intermediates and saddles, with protons passing directly or by way of the other molecules. It kept only paths on which the named etchant breaks the named bond, though a water may bind the centre too, and which leave the cluster's other bonds whole. So an attack by another of the molecules, on another bond or on a capping group may be faster. Most of that search ran on a quicker network that we taught to copy the potential, which then refined the lowest. All structures are closed shells, so no path by way of radicals, or of the solid's own electrons and holes, was searched.", "structures_and_vibrations": "B3LYP-D4 in PySCF, in a C-PCM continuum of water with SMD's radii (but at least 2 Å for metals), then converged the lowest candidates, followed each saddle downhill to both its ends by relaxations in short steps, and gave the vibrations, by differences of its forces. Its basis is def2-SVP on H to F, and def2-TZVP on heavier atoms without the main groups' f functions, with diffuse functions on N, chalcogens and halogens. Every structure, vibration and energy here is from DFT or beyond. ", "energies": "Final energies are single points by PySCF, in the def2-TZVPD basis with density fitting, in SMD's continuum of water at 25 °C, with SMD18's radii for Br and I and at least 2 Å for each metal. Elements past Kr have def2's scalar-relativistic core potentials, and there is no other relativity, no spin–orbit coupling and no counterpoise correction. The second continuum is C-PCM, with 1.2 times the van der Waals radii (1.32 Å for H, and at least 2.4 Å for metals) and no surface tensions. The values in a vacuum are on the same structures. There most ions with two or more negative charges don't bind their last electrons, which only the basis holds in. CCSD(T) is a composite estimate of its basis limit in a vacuum, with ωB97M-V's solvation energy added: Hartree–Fock in quadruple zeta, MP2's correlation extrapolated from triple and quadruple zeta (both by PySCF), and Psi4's DLPNO-CCSD(T) less its local MP2 in triple zeta, with its normal cut-offs, but for a tight one on pairs and looser ones on triples. The bases are jun-cc-pV(n+d)Z for H, B to F and Al to Cl, cc-pwCVnZ for the d block, and aug-cc-pwCVnZ less its highest diffuse shell for the heavier p block, with core potentials from Cu on. The d block's outer cores and the heavier p block's d shells are correlated, and other cores are frozen. On 14 small reactions of ours, the local approximation was 0.014 eV (0.6% of their mean size) from canonical CCSD(T) on average, and at most 0.04 eV (3%), and bound every complex a little too weakly.", "charges_and_bond_orders": "Charges, Wiberg's bond orders (both in intrinsic atomic orbitals) and frontier levels are ωB97M-V's in SMD. Atoms are numbered by their lines in that point's own structure, and angles are in degrees.", "free_energies": "A free energy adds to each method's energy the zero-point and thermal terms of a rigid rotor and harmonic oscillator, with Grimme's free-rotor entropy for soft modes, at 1 mol/L. Each state is the lowest arrangement that was found for it, with no symmetry number or entropy of conformers, so values are for one bond. Changes of conformer and of hydrogen bonds, the moves of protons away from an intermediate's centre or within the reactants' and products' complexes, and a metal's uptake of water are all taken to be fast.", "barriers_and_rates": "The barrier is the largest rise in free energy along the path, from the separate reactants, their complex, or any intermediate that is reached before that rise's top. B3LYP-D4, with estimated thermal terms, judges which minima off the path are so reached. But where such a minimum seemed deep enough to raise the barrier, and its way in lay within about 30 kJ/mol of that top, ωB97M-V at 25 °C settles it for all methods. Every method's barrier is along the path that is lowest by ωB97M-V, which needn't be its own lowest. Rates are Eyring's, with no tunnelling or recrossing. The continuum is that of pure water at 25 °C at every temperature, which is a rough stand-in for a hot or concentrated bath, and its own entropy is counted in the energy. Bringing molecules together costs a gas's entropy here, so a barrier from the separate reactants probably grows too fast with temperature, by roughly 15 kJ/mol in 100 K, and these rates give no reliable activation energy."}, "known_errors": "These calculations missed their check against measurements, in every method. On 31 measured rates of molecules in water, ωB97M-V's barriers are 13 kJ/mol (17%) off on average, which is over a hundredfold in rate. It orders 49 of 53 clearly different pairs of molecules' rates rightly, but its differences are about as far off as the measured ones are large. Against 19 etch rates of Si, Ge and their compounds, each taken as one site's barrier, it's 27 kJ/mol (30%) off, and orders only 16 of 21 clear pairs rightly, so it doesn't predict selectivities. Its 22 activation energies are 30 kJ/mol (51%) too low on average. No molecule tested an oxidation, fluoride's attack on Si, or any bond of Si or Ge but Si–O, and nothing tested HfO₂, ZrO₂, a low-k film or any III–V compound but AlN. For four reactions of fluoroborates, ωB97M-V's barriers are 16 kJ/mol (17%) off on average. Water's own path also runs in such a bath, so a barrier above water's doesn't mean that this etchant slows the step. In our own tests, three new searches in place of the one, with an earlier and less thorough way of following them up, moved 102 barriers by 4 kJ/mol (6%) on average, 13 of them by over 10, and by at most 26. Converging and vibrating the structures again in a triple-zeta basis on every atom moved 21 smaller cases' barriers by 1.2 kJ/mol (1.4%) on average, and by at most 4. The forces leave out the grid's response. Adding it, on a finer grid, moved 34 structures' free energies by 0.3 kJ/mol on average (0.4% of a typical barrier), and by at most 3.", "separate_reactants": {"about": "The zero of every level is the cluster alone at 1 mol/L, and the etchant together with its waters at 1 mol/L, each in the continuum.", "cluster": {"centre": "B6", "centre's_charge": 1.01, "centre's_neighbours": [{"atoms": "B6–O5", "group": "O(P), which leaves", "length_ang": 1.401, "bond_order": 0.86, "charge": -0.83, "hydrogen_bonds_accepted": 0}, {"atoms": "B6–O7", "group": "OH", "length_ang": 1.354, "bond_order": 1.05, "charge": -0.73, "hydrogen_bonds_accepted": 0, "angle_from_the_leaving_atom": 119}, {"atoms": "B6–O8", "group": "OH", "length_ang": 1.359, "bond_order": 1.02, "charge": -0.74, "hydrogen_bonds_accepted": 0, "angle_from_the_leaving_atom": 118}], "highest_filled_eV": -11.485, "lowest_empty_eV": 0.544}, "etchant_with_its_waters": {"molecules": "OH⁻ + 3 H₂O", "highest_filled_eV": -9.85}}, "mechanism": "associative: the centre takes a new group, and the bond breaks afterwards", "lowest_path_found": [{"point": "the reactants' complex", "molecules": "BH₃PO₆⁻ + 4 H₂O", "free_energy_at_25_C_kJ_per_mol": {"ωB97M-V": -85.2, "PBE0-D3(BJ)": -89.8, "r²SCAN-D4": -90.3, "LC-ωPBE-D3(BJ)": -81.9, "CCSD(T)": -86.0, "ωB97M-V in C-PCM": -91.0}, "energy_without_thermal_terms_by_ωB97M-V_kJ_per_mol": -163.6, "centre": "B6", "centre's_charge": 0.95, "centre's_neighbours": [{"atoms": "B6–O5", "group": "O(P), which leaves", "length_ang": 1.399, "bond_order": 0.88, "charge": -0.86, "hydrogen_bonds_accepted": 0}, {"atoms": "B6–O7", "group": "OH", "length_ang": 1.363, "bond_order": 1.04, "charge": -0.76, "hydrogen_bonds_accepted": 0, "angle_from_the_leaving_atom": 119}, {"atoms": "B6–O8", "group": "OH", "length_ang": 1.358, "bond_order": 1.06, "charge": -0.76, "hydrogen_bonds_accepted": 0, "angle_from_the_leaving_atom": 123}]}, {"point": "saddle 1", "what": "Between the two ends of its descents, B6–O9 forms.", "unstable_mode_per_cm": "220i", "that_mode_mostly_changes": ["B6–O9"], "free_energy_at_25_C_kJ_per_mol": {"ωB97M-V": -62.4, "PBE0-D3(BJ)": -56.6, "r²SCAN-D4": -62.3, "LC-ωPBE-D3(BJ)": -54.6, "CCSD(T)": -60.9, "ωB97M-V in C-PCM": -65.4}, "energy_without_thermal_terms_by_ωB97M-V_kJ_per_mol": -145.3, "centre": "B6", "centre's_charge": 0.9, "centre's_neighbours": [{"atoms": "B6–O5", "group": "O(P), which leaves", "length_ang": 1.435, "bond_order": 0.81, "charge": -0.87, "hydrogen_bonds_accepted": 0}, {"atoms": "B6–O7", "group": "OH", "length_ang": 1.385, "bond_order": 0.96, "charge": -0.79, "hydrogen_bonds_accepted": 0, "angle_from_the_leaving_atom": 115}, {"atoms": "B6–O8", "group": "OH", "length_ang": 1.393, "bond_order": 0.95, "charge": -0.77, "hydrogen_bonds_accepted": 0, "angle_from_the_leaving_atom": 119}, {"atoms": "B6–O9", "group": "OH₂", "length_ang": 1.983, "bond_order": 0.29, "charge": -0.71, "hydrogen_bonds_accepted": 0, "angle_from_the_leaving_atom": 99}]}, {"point": "intermediate 1", "what": "an adduct", "molecules": "BH₅PO₇⁻ + 3 H₂O", "free_energy_at_25_C_kJ_per_mol": {"ωB97M-V": -69.9, "PBE0-D3(BJ)": -72.0, "r²SCAN-D4": -74.3, "LC-ωPBE-D3(BJ)": -70.7, "CCSD(T)": -69.5, "ωB97M-V in C-PCM": -71.8}, "energy_without_thermal_terms_by_ωB97M-V_kJ_per_mol": -152.7, "centre": "B6", "centre's_charge": 0.91, "centre's_neighbours": [{"atoms": "B6–O5", "group": "O(P), which leaves", "length_ang": 1.476, "bond_order": 0.76, "charge": -0.89, "hydrogen_bonds_accepted": 0}, {"atoms": "B6–O7", "group": "OH", "length_ang": 1.441, "bond_order": 0.83, "charge": -0.76, "hydrogen_bonds_accepted": 1, "angle_from_the_leaving_atom": 110}, {"atoms": "B6–O8", "group": "OH", "length_ang": 1.428, "bond_order": 0.88, "charge": -0.8, "hydrogen_bonds_accepted": 0, "angle_from_the_leaving_atom": 112}, {"atoms": "B6–O10", "group": "OH₂", "length_ang": 1.588, "bond_order": 0.56, "charge": -0.65, "hydrogen_bonds_accepted": 0, "angle_from_the_leaving_atom": 106}]}, {"point": "saddle 2", "what": "Between the two ends of its descents, H18 moves from O10 to O1.", "unstable_mode_per_cm": "856i", "that_mode_mostly_changes": ["O10–H18", "O1–H18"], "free_energy_at_25_C_kJ_per_mol": {"ωB97M-V": -73.3, "PBE0-D3(BJ)": -78.1, "r²SCAN-D4": -81.8, "LC-ωPBE-D3(BJ)": -76.3, "CCSD(T)": -71.7, "ωB97M-V in C-PCM": -79.9}, "energy_without_thermal_terms_by_ωB97M-V_kJ_per_mol": -146.0, "note": "By ωB97M-V, with the thermal terms, it lies under a neighbouring minimum, and so is no barrier from that side.", "centre": "B6", "centre's_charge": 0.9, "centre's_neighbours": [{"atoms": "B6–O5", "group": "O(P), which leaves", "length_ang": 1.518, "bond_order": 0.69, "charge": -0.89, "hydrogen_bonds_accepted": 0}, {"atoms": "B6–O7", "group": "OH", "length_ang": 1.437, "bond_order": 0.86, "charge": -0.81, "hydrogen_bonds_accepted": 0, "angle_from_the_leaving_atom": 110}, {"atoms": "B6–O8", "group": "OH", "length_ang": 1.452, "bond_order": 0.81, "charge": -0.76, "hydrogen_bonds_accepted": 1, "angle_from_the_leaving_atom": 107}, {"atoms": "B6–O10", "group": "OH", "length_ang": 1.52, "bond_order": 0.67, "charge": -0.73, "hydrogen_bonds_accepted": 1, "angle_from_the_leaving_atom": 107}], "other_changing_bonds": [{"atoms": "O1–H18", "length_ang": 1.189, "bond_order": 0.44}, {"atoms": "O10–H18", "length_ang": 1.233, "bond_order": 0.39}]}, {"point": "intermediate 2", "what": "an adduct", "molecules": "BH₅PO₇⁻ + 3 H₂O", "free_energy_at_25_C_kJ_per_mol": {"ωB97M-V": -76.2, "PBE0-D3(BJ)": -76.9, "r²SCAN-D4": -78.0, "LC-ωPBE-D3(BJ)": -76.5, "CCSD(T)": -76.7, "ωB97M-V in C-PCM": -83.9}, "energy_without_thermal_terms_by_ωB97M-V_kJ_per_mol": -156.4, "centre": "B6", "centre's_charge": 0.89, "centre's_neighbours": [{"atoms": "B6–O5", "group": "O(P), which leaves", "length_ang": 1.538, "bond_order": 0.66, "charge": -0.89, "hydrogen_bonds_accepted": 0}, {"atoms": "B6–O7", "group": "OH", "length_ang": 1.46, "bond_order": 0.8, "charge": -0.76, "hydrogen_bonds_accepted": 1, "angle_from_the_leaving_atom": 105}, {"atoms": "B6–O8", "group": "OH", "length_ang": 1.45, "bond_order": 0.82, "charge": -0.78, "hydrogen_bonds_accepted": 1, "angle_from_the_leaving_atom": 108}, {"atoms": "B6–O10", "group": "OH", "length_ang": 1.472, "bond_order": 0.76, "charge": -0.77, "hydrogen_bonds_accepted": 1, "angle_from_the_leaving_atom": 110}]}, {"point": "saddle 3", "what": "Between the two ends of its descents, B6–O5 breaks.", "unstable_mode_per_cm": "236i", "that_mode_mostly_changes": ["O5–B6"], "free_energy_at_25_C_kJ_per_mol": {"ωB97M-V": -61.4, "PBE0-D3(BJ)": -59.3, "r²SCAN-D4": -63.0, "LC-ωPBE-D3(BJ)": -56.4, "CCSD(T)": -59.4, "ωB97M-V in C-PCM": -65.8}, "energy_without_thermal_terms_by_ωB97M-V_kJ_per_mol": -141.4, "centre": "B6", "centre's_charge": 0.91, "centre's_neighbours": [{"atoms": "B6–O5", "group": "O(P), which leaves", "length_ang": 1.973, "bond_order": 0.32, "charge": -1.01, "hydrogen_bonds_accepted": 0}, {"atoms": "B6–O7", "group": "OH", "length_ang": 1.4, "bond_order": 0.93, "charge": -0.78, "hydrogen_bonds_accepted": 0, "angle_from_the_leaving_atom": 99}, {"atoms": "B6–O8", "group": "OH", "length_ang": 1.409, "bond_order": 0.89, "charge": -0.74, "hydrogen_bonds_accepted": 1, "angle_from_the_leaving_atom": 102}, {"atoms": "B6–O10", "group": "OH", "length_ang": 1.406, "bond_order": 0.89, "charge": -0.76, "hydrogen_bonds_accepted": 1, "angle_from_the_leaving_atom": 100}]}, {"point": "the products' complex", "molecules": "H₂PO₄⁻ + BH₃O₃ + 3 H₂O", "free_energy_at_25_C_kJ_per_mol": {"ωB97M-V": -98.1, "PBE0-D3(BJ)": -102.7, "r²SCAN-D4": -103.8, "LC-ωPBE-D3(BJ)": -95.6, "CCSD(T)": -100.1, "ωB97M-V in C-PCM": -102.8}, "energy_without_thermal_terms_by_ωB97M-V_kJ_per_mol": -176.2, "centre": "B6", "centre's_charge": 0.96, "centre's_neighbours": [{"atoms": "B6–O5", "group": "O(P), which leaves", "length_ang": 3.488, "bond_order": 0, "charge": -1.04, "hydrogen_bonds_accepted": 2}, {"atoms": "B6–O7", "group": "OH", "length_ang": 1.366, "bond_order": 1.03, "charge": -0.79, "hydrogen_bonds_accepted": 0}, {"atoms": "B6–O8", "group": "OH", "length_ang": 1.38, "bond_order": 0.98, "charge": -0.76, "hydrogen_bonds_accepted": 0}, {"atoms": "B6–O10", "group": "OH", "length_ang": 1.374, "bond_order": 0.99, "charge": -0.77, "hydrogen_bonds_accepted": 1}]}], "barrier": {"at_25_C_kJ_per_mol": {"ωB97M-V": 23.8, "PBE0-D3(BJ)": 33.2, "r²SCAN-D4": 28.1, "LC-ωPBE-D3(BJ)": 27.3, "CCSD(T)": 26.6, "ωB97M-V in C-PCM": 25.6}, "range_over_the_methods_kJ_per_mol": 9.4, "that_range_as_percent_of_ωB97M-V's_barrier": 39, "by_ωB97M-V_it_runs": "from the reactants' complex to saddle 3", "its_parts_by_ωB97M-V_kJ_per_mol": {"energy_in_a_vacuum": 17.1, "the_continuum": 5.1, "zero_point_energy": -1.2, "thermal_enthalpy": -1.8, "minus_T_times_entropy": 4.6}, "the_same_rise_by_the_structures'_B3LYP-D4_kJ_per_mol": 35.2}, "rates": [{"celsius": 25, "barrier_by_ωB97M-V_kJ_per_mol": 23.8, "log10_of_the_rate_per_second_with_1_mol_per_L_of_etchant": {"ωB97M-V": 8.6, "PBE0-D3(BJ)": 7.0, "r²SCAN-D4": 7.9, "LC-ωPBE-D3(BJ)": 8.0, "CCSD(T)": 8.1, "ωB97M-V in C-PCM": 8.3}, "log10_of_the_dilute_rate_constant_from_the_separate_reactants_by_ωB97M-V_L_per_mol_s": "so high that the reactants' meeting would limit it"}, {"celsius": 80, "barrier_by_ωB97M-V_kJ_per_mol": 24.5, "log10_of_the_rate_per_second_with_1_mol_per_L_of_etchant": {"ωB97M-V": 9.2, "PBE0-D3(BJ)": 7.9, "r²SCAN-D4": 8.6, "LC-ωPBE-D3(BJ)": 8.8, "CCSD(T)": 8.8, "ωB97M-V in C-PCM": 9.0}}], "net_reaction": {"about": "That bond's reaction with the neutral reagent, between separate molecules in the continuum with no explicit water, each at 1 mol/L but for water, which is pure. Against eight measured equilibria, ωB97M-V's net reactions are 28 kJ/mol (109%) too favourable for the four in which HF replaces a borate's OH, and 6 (47%) off on average for the rest.", "smiles": "O + O=P(O)(O)OB(O)O >> O=P(O)(O)O + OB(O)O", "free_energy_at_25_C_kJ_per_mol": {"ωB97M-V": -17.3, "PBE0-D3(BJ)": -18.7, "r²SCAN-D4": -18.6, "LC-ωPBE-D3(BJ)": -18.0, "CCSD(T)": -16.2, "ωB97M-V in C-PCM": -17.5}, "energy_without_thermal_terms_by_ωB97M-V_kJ_per_mol": -2.6}, "starts_in_the_search": 10095, "series": ["B(OH)₂ bound to a bridge, in which what changes is the group that leaves", "B(OH)₂–OPO(OH)₂ with each etchant"], "structures_ang": {"the separate cluster": ["O 0.282 2.328 1.498", "P 0.463 0.991 0.920", "O 1.900 0.675 0.337", "O 0.117 -0.129 1.980", "O -0.437 0.741 -0.352", "B -0.786 -0.446 -1.008", "O -1.517 -0.388 -2.146", "O -0.376 -1.618 -0.454", "H 2.638 0.786 0.964", "H 0.111 -1.039 1.623", "H -1.740 0.513 -2.430", "H -0.654 -2.414 -0.933"], "the reactants' complex": ["O -0.886 -2.489 -1.107", "P -0.365 -1.082 -1.054", "O -1.622 -0.110 -1.180", "O 0.715 -0.714 -2.031", "O 0.226 -0.749 0.403", "B -0.306 -0.415 1.654", "O 0.031 0.783 2.209", "O -1.106 -1.250 2.366", "O 2.745 0.849 -1.277", "O -1.030 2.452 -1.028", "O -1.636 -3.603 1.179", "O 1.298 2.363 0.401", "H -1.392 0.872 -1.156", "H 3.392 0.286 -0.828", "H 1.772 3.168 0.659", "H -1.304 -2.127 1.941", "H 2.012 0.233 -1.559", "H -0.847 2.839 -1.897", "H -0.174 2.507 -0.533", "H -2.591 -3.766 1.150", "H -1.401 -3.253 0.274", "H 0.549 1.362 1.596", "H 1.918 1.843 -0.183"], "saddle 1": ["O 1.822 0.326 -1.314", "P 1.396 1.229 -0.195", "O 1.668 2.727 -0.719", "O 2.015 1.035 1.165", "O -0.191 1.175 -0.063", "B -1.014 0.675 1.000", "O -2.377 0.689 0.755", "O -0.612 0.889 2.316", "O -0.639 -1.264 0.818", "O -2.635 0.029 -1.931", "O 1.821 -1.536 2.018", "O -0.216 -1.336 -1.916", "H 1.501 3.412 -0.050", "H 2.017 -0.607 1.732", "H -2.566 0.508 -0.194", "H 0.354 1.013 2.347", "H -0.520 -1.464 -0.140", "H -1.801 -0.490 -2.014", "H -3.344 -0.608 -2.109", "H 0.231 -1.477 1.239", "H 2.452 -2.089 1.535", "H 0.055 -2.080 -2.474", "H 0.584 -0.755 -1.807"], "intermediate 1": ["O 1.456 0.785 0.757", "P 0.878 1.196 -0.586", "O 0.207 2.538 -0.665", "O 2.023 1.192 -1.700", "O -0.157 0.074 -1.033", "B -0.353 -1.278 -0.474", "O 0.699 -2.157 -0.919", "O -1.653 -1.798 -0.754", "O -2.307 0.140 1.951", "O -0.206 -1.125 1.100", "O 3.073 -1.244 -1.810", "O -2.088 2.570 0.768", "H -2.328 0.275 2.911", "H 2.502 0.312 -1.761", "H 0.575 -3.068 -0.619", "H -2.355 -1.183 -0.499", "H -2.229 1.051 1.555", "H 0.538 -0.441 1.214", "H -1.239 2.600 0.247", "H 3.753 -1.383 -1.134", "H 2.253 -1.674 -1.450", "H -1.031 -0.672 1.488", "H -2.012 3.289 1.414"], "saddle 2": ["O 1.311 0.936 0.764", "P 0.908 1.115 -0.725", "O 0.268 2.423 -1.060", "O 2.209 0.966 -1.619", "O -0.033 -0.099 -1.052", "B -0.286 -1.330 -0.201", "O -1.594 -1.858 -0.475", "O 0.753 -2.294 -0.517", "O -2.404 0.454 1.825", "O -0.150 -0.901 1.250", "O 3.181 -1.449 -1.293", "O -2.110 2.680 0.261", "H -2.505 0.772 2.735", "H 2.662 0.068 -1.510", "H -2.295 -1.237 -0.233", "H 0.668 -3.099 0.012", "H -2.309 1.272 1.272", "H 0.651 0.034 1.171", "H -1.262 2.618 -0.249", "H 3.800 -1.495 -0.548", "H 2.331 -1.842 -0.955", "H -0.989 -0.461 1.557", "H -2.806 2.729 -0.411"], "intermediate 2": ["O 1.553 0.940 0.927", "P 0.871 1.256 -0.469", "O 0.263 2.613 -0.520", "O 2.010 1.175 -1.556", "O -0.143 0.109 -0.706", "B -0.260 -1.288 -0.071", "O 0.556 -2.156 -0.916", "O -1.665 -1.642 -0.023", "O -3.013 0.282 1.503", "O 0.269 -1.254 1.302", "O 2.938 -1.246 -1.710", "O -2.179 2.847 0.690", "H -2.555 -0.375 0.934", "H 2.444 0.257 -1.631", "H 0.529 -3.069 -0.598", "H -2.044 -1.703 -0.912", "H -2.689 1.158 1.200", "H 1.179 0.067 1.285", "H -1.286 2.793 0.266", "H 3.604 -1.421 -1.028", "H 2.100 -1.680 -1.384", "H -0.435 -1.061 1.940", "H -2.046 3.398 1.476"], "saddle 3": ["O 1.456 0.925 0.469", "P 0.906 0.851 -1.036", "O 0.502 2.217 -1.506", "O 2.175 0.413 -1.897", "O -0.159 -0.229 -1.072", "B -0.546 -1.562 0.330", "O -1.869 -1.861 -0.014", "O 0.398 -2.569 0.051", "O -2.146 1.091 1.804", "O -0.246 -0.808 1.478", "O 2.869 -1.992 -1.018", "O -1.620 3.068 -0.024", "H -1.955 1.813 1.151", "H 2.515 -0.491 -1.620", "H -2.492 -1.166 0.239", "H 0.067 -3.192 -0.612", "H -2.170 1.530 2.667", "H 0.946 0.280 1.037", "H -0.860 2.794 -0.602", "H 3.531 -1.930 -0.313", "H 2.022 -2.216 -0.559", "H -0.953 -0.141 1.676", "H -2.369 3.176 -0.629"], "the products' complex": ["O -1.272 -1.885 -0.587", "P -1.064 -0.416 -0.829", "O -1.738 0.464 0.328", "O -1.910 0.001 -2.103", "O 0.389 0.003 -0.968", "B 1.668 -2.286 1.332", "O 0.674 -3.075 0.825", "O 2.556 -2.818 2.245", "O 0.850 2.602 -1.475", "O 1.865 -0.963 1.017", "O -1.535 2.517 -2.790", "O -0.105 0.607 2.445", "H 0.832 3.085 -0.635", "H -1.805 0.968 -2.374", "H -0.014 -2.616 0.270", "H 2.353 -3.738 2.468", "H -2.188 3.103 -2.376", "H 0.737 1.645 -1.227", "H -0.438 0.127 3.219", "H -1.169 0.527 1.150", "H -0.684 2.691 -2.310", "H 1.333 -0.628 0.241", "H 0.663 0.083 2.135"]}, "run_times": ["search by a learned potential (OrbMol-v2) plus a model of solvation, 3 runs (11 to 23 atoms): 113 to 1,497 s each on 16 vCPUs (AMD EPYC).", "convergence of saddles, with the descents to their ends, by B3LYP-D4 in C-PCM water, in PySCF, 3 runs (23 atoms): 369 to 453 s each on 8 vCPUs (AMD EPYC).", "relaxation of the lowest candidates by B3LYP-D4 in C-PCM water, in PySCF, 5 runs (23 atoms): 32 to 395 s each on 8 vCPUs (AMD EPYC, Intel Xeon).", "vibrations by B3LYP-D4 in C-PCM water, in PySCF, 7 runs (23 atoms): 391 to 683 s each on 16 vCPUs (AMD EPYC, Intel Xeon).", "relaxation of the lowest candidates by B3LYP-D4 in C-PCM water, in PySCF, 5 runs (3 to 12 atoms): 17 to 162 s each on 4 vCPUs (AMD EPYC).", "vibrations by B3LYP-D4 in C-PCM water, in PySCF, 5 runs (3 to 12 atoms): 7 to 234 s each on 4 vCPUs (AMD EPYC).", "search by a learned potential (OrbMol-v2) plus a model of solvation, 3 runs (3 to 8 atoms): 10 to 184 s each on 4 vCPUs (AMD EPYC).", "def2-TZVPD single points in PySCF, in four functionals in SMD water, and in ωB97M-V also in C-PCM and a vacuum, 12 runs (3 to 23 atoms): 18 to 1,043 s each on 4 vCPUs (AMD EPYC, Intel Xeon)."]}